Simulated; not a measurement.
{"material": "amorphous SiO₂/largely crystalline HfO₂ with an oxide layer of 50% Ag and 50% Ba", "family": "dipole layers between amorphous silica and largely crystalline hafnia", "design": {"dopant": "Ag", "codopant": "Ba", "share": 50}, "added_cations_1e14_per_cm2": {"Ag": 3.63, "Ba": 3.63}, "method": "Learned potentials made this structure. NEP89 quenched the two films, and PET-MAD relaxed them, and then, with every mass set to 25 u, melted the middle of the stack at 5000 K, held it at 3200 K for 4.5 ps, cooled it to 1400 K in 9 ps and then to 100 K, and relaxed it. r²SCAN at 500 eV (PAW, Γ point, dipole correction) then relaxed it for up to 12 steps, towards 0.12 eV/Å. Atoms tagged 0 stayed where the potentials put them, and those tagged 2 moved as one body. The undoped stacks' and crystalline oxides' values were calculated beforehand in the DFT code, with the same PAW files. A threshold shift is the vacuum step of a blank, which is the same stack with a layer of HfO₂, less this stack's.", "check_against_measurements": "This method missed its check: for six elements, differences between mean shifts were 0.32 V off, where 0.25 was allowed and predicting no change gives 0.44. That supports a large change's direction, and not its size. The other quantities are unchecked. No measured shift was compared for Ag. No measured shift was compared for Ba.", "limits": "There is no silicon channel, gate metal or fixed charge, and the layer was put at the interface by hand. The potentials have no explicit long-range electrostatics. PET-MAD's energies favour large dipoles more than r²SCAN's do, so it probably exaggerates differences between layers. The slab's free faces can set its gap. The melt's height is fixed by an assumed volume for each oxide, which the added thickness mostly repeats.", "note": "This is one small glass. Its step scatters from glass to glass by 0.6 to 1.2 V, depending on the layer, so only the mean of many is a prediction. A state's shares are as the DFT code divides it among the atoms, and another division would give other shares.", "zero_of_the_shifts": "The blank only adds HfO₂ to HfO₂, which should shift nothing, yet its vacuum step lies 0.26 ± 0.05 V from that of the stack with no layer, for an unknown cause. So the zero of these shifts is unsure by about that much, and those from the blank were mostly more negative than the measured ones.", "threshold_shift_of_all_cells_V": {"mean": -1.157, "standard_error": 0.089, "cells": 121, "mean_from_the_stack_with_no_layer": -0.899}, "r2SCAN": {"vacuum_step_hafnia_less_silica_eV": -1.37, "slab_gap_eV": 2.172, "highest_filled_state_shares": {"O": 0.42, "Si": 0.03, "Hf": 0.0, "Ag": 0.54, "Ba": 0.01}, "lowest_empty_state_shares": {"O": 0.42, "Si": 0.01, "Hf": 0.57, "Ag": 0.0, "Ba": 0.0}, "threshold_shift_V": -0.406, "largest_force_left_eV_per_angstrom": 0.115, "dopants": {"Ag": {"effective_coordination_number": 2.88, "oxygen_bond_angstrom": 2.244, "share_of_its_oxygens_on_Si": 0.92, "share_of_its_oxygens_on_Hf": 0.33}, "Ba": {"effective_coordination_number": 5.13, "oxygen_bond_angstrom": 2.707, "share_of_its_oxygens_on_Si": 0.93, "share_of_its_oxygens_on_Hf": 0.4}}, "Si_O_Si_bridges": 36, "oxygens_on_one_Si": 25, "O_O_bonds": 0}, "structure_from_the_learned_potentials": {"cell_angstrom": [10.5, 10.5, 30.0], "elements": "O O Si O Si Si Si O O O O Si O O O O O O O Si O Si O Si O Si Si O O Si O Si O O O O O Si O O Si O Si Si O O Si O O O O Si Si O O O Si O Si O O O O O O O O Si O Si Si O O O O O Hf O O Hf Hf Hf O O Hf O O O O O Hf O O Hf Hf Hf Hf O O O O O Hf O Hf O O O Hf O O O O O O O Hf Hf Hf Hf Hf O Hf Hf O O O O O O Hf O O Hf O O O Hf O O Hf O O O O Ag Ba Ba O Ba O O Ag O Ag O Ag Ba", "tags": "10101110010010010110101010010010010000111011101000000100111001110110001011212111111121122221121212111121122121122222111111212111111121111221111111111111111111", "positions_angstrom": [[3.705, 1.216, 10.245], [4.858, 1.587, 7.94], [4.811, 6.589, 9.89], [4.294, 5.002, 7.018], [3.795, 0.678, 18.388], [7.956, 0.567, 16.317], [6.474, 2.905, 14.921], [9.667, 4.363, 6.422], [8.791, 8.791, 8.566], [6.662, 10.056, 16.3], [9.619, 6.216, 8.086], [8.195, 3.984, 7.043], [3.935, 5.59, 10.756], [8.882, 0.385, 5.471], [7.023, 5.058, 6.687], [8.197, 5.38, 10.638], [2.601, 3.229, 6.206], [10.152, 5.694, 12.439], [8.996, 2.912, 11.02], [2.325, 1.642, 6.307], [2.967, 8.857, 15.685], [7.65, 1.052, 6.317], [5.182, 2.748, 15.876], [9.894, 7.629, 8.822], [9.258, 0.843, 12.65], [5.708, 5.776, 7.275], [1.197, 8.036, 6.546], [5.501, 6.523, 13.301], [0.794, 8.129, 8.144], [0.125, 5.529, 6.992], [5.619, 7.644, 10.868], [8.999, 10.402, 8.571], [2.305, 1.253, 7.91], [2.181, 2.376, 14.624], [0.942, 1.291, 5.564], [7.701, 0.554, 7.869], [5.988, 5.991, 8.862], [3.509, 1.893, 8.817], [5.074, 6.385, 15.87], [6.158, 9.18, 12.951], [4.328, 6.122, 14.454], [0.524, 9.231, 5.694], [6.252, 7.689, 12.384], [5.782, 2.879, 19.358], [6.472, 3.289, 10.436], [8.339, 3.732, 8.64], [2.179, 8.376, 14.302], [3.242, 3.494, 8.826], [4.696, 9.592, 7.383], [5.389, 7.23, 6.613], [7.774, 2.646, 6.264], [4.857, 0.524, 6.682], [4.173, 8.086, 7.291], [7.912, 7.332, 12.256], [3.883, 7.493, 8.784], [3.593, 0.827, 5.698], [7.931, 3.842, 10.197], [3.724, 4.617, 14.463], [9.087, 6.423, 11.49], [1.544, 5.079, 7.652], [6.196, 0.616, 5.783], [0.585, 1.432, 20.441], [7.68, 1.901, 15.469], [9.954, 7.403, 10.431], [0.556, 6.672, 5.925], [9.198, 0.435, 10.08], [2.986, 6.974, 14.004], [10.387, 0.167, 6.051], [2.803, 8.039, 6.43], [2.924, 4.26, 7.422], [9.774, 1.511, 11.276], [10.269, 0.291, 7.661], [5.125, 2.91, 20.971], [8.474, 1.162, 21.659], [6.116, 4.638, 22.705], [2.111, 3.441, 17.804], [1.842, 6.384, 23.682], [5.119, 6.336, 21.055], [9.251, 10.246, 15.752], [1.592, 6.39, 19.871], [9.786, 8.351, 16.177], [3.181, 3.119, 16.07], [5.437, 4.285, 18.67], [8.553, 8.266, 21.755], [9.527, 1.135, 23.46], [7.34, 2.806, 19.924], [9.88, 9.993, 19.52], [6.115, 1.137, 22.712], [8.313, 2.885, 23.807], [3.171, 8.136, 23.644], [7.004, 6.39, 22.087], [2.803, 6.395, 17.999], [3.174, 4.793, 19.991], [1.842, 9.881, 23.686], [4.101, 8.141, 21.787], [7.005, 2.886, 22.088], [1.576, 3.095, 19.655], [8.311, 6.38, 23.802], [5.944, 7.304, 18.109], [7.817, 6.438, 20.25], [5.33, 1.497, 18.704], [0.655, 4.685, 20.443], [9.528, 4.636, 23.447], [0.598, 8.178, 14.627], [4.569, 6.104, 18.971], [3.167, 1.134, 23.633], [0.09, 2.878, 22.744], [6.072, 2.412, 13.435], [7.005, 9.888, 22.09], [8.517, 4.446, 21.668], [2.641, 6.388, 21.856], [8.31, 9.882, 23.813], [0.089, 6.383, 22.746], [0.089, 9.881, 22.755], [6.114, 8.137, 22.714], [0.802, 4.631, 24.52], [4.019, 4.634, 21.839], [4.067, 1.127, 21.8], [6.576, 9.277, 18.188], [9.038, 4.814, 19.538], [2.748, 8.416, 17.572], [2.5, 9.47, 13.178], [9.527, 8.136, 23.456], [9.173, 8.071, 19.753], [3.169, 4.637, 23.632], [0.802, 8.19, 17.436], [3.393, 7.816, 19.848], [2.606, 9.902, 21.808], [7.284, 9.623, 20.045], [8.016, 5.002, 17.86], [7.05, 5.978, 16.476], [5.006, 9.9, 21.314], [0.801, 1.136, 24.529], [9.064, 1.341, 19.628], [8.414, 8.362, 17.879], [7.082, 4.428, 15.104], [10.158, 6.406, 19.03], [1.841, 2.883, 23.68], [0.8, 8.13, 24.527], [8.1, 0.813, 17.926], [1.297, 10.094, 20.189], [0.722, 8.124, 20.517], [9.93, 3.021, 18.977], [2.71, 2.914, 21.829], [4.532, 9.689, 18.136], [8.703, 9.315, 13.342], [1.98, 9.944, 10.788], [6.279, 0.952, 11.244], [8.417, 7.022, 15.562], [4.556, 0.178, 14.67], [3.398, 1.28, 16.953], [2.202, 10.156, 18.456], [0.394, 1.392, 14.034], [0.852, 1.698, 11.206], [8.8, 4.867, 13.871], [3.168, 1.288, 19.871], [5.442, 4.334, 12.13], [2.035, 4.211, 12.29]]}, "structure_after_r2SCAN": {"cell_angstrom": [10.5, 10.5, 30.0], "elements": "O O Si O Si Si Si O O O O Si O O O O O O O Si O Si O Si O Si Si O O Si O Si O O O O O Si O O Si O Si Si O O Si O O O O Si Si O O O Si O Si O O O O O O O O Si O Si Si O O O O O Hf O O Hf Hf Hf O O Hf O O O O O Hf O O Hf Hf Hf Hf O O O O O Hf O Hf O O O Hf O O O O O O O Hf Hf Hf Hf Hf O Hf Hf O O O O O O Hf O O Hf O O O Hf O O Hf O O O O Ag Ba Ba O Ba O O Ag O Ag O Ag Ba", "tags": "10101110010010010110101010010010010000111011101000000100111001110110001011212111111121122221121212111121122121122222111111212111111121111221111111111111111111", "positions_angstrom": [[3.7, 1.214, 10.236], [4.858, 1.587, 7.94], [4.824, 6.615, 9.873], [4.294, 5.002, 7.018], [3.8, 0.906, 18.043], [7.99, 0.779, 15.976], [6.484, 3.063, 14.668], [9.667, 4.363, 6.422], [8.791, 8.791, 8.566], [6.685, 10.291, 15.914], [9.619, 6.216, 8.086], [8.195, 3.984, 7.043], [3.91, 5.649, 10.732], [8.882, 0.385, 5.471], [7.023, 5.058, 6.687], [8.192, 5.432, 10.621], [2.601, 3.229, 6.206], [10.195, 5.742, 12.382], [9.019, 2.992, 11.001], [2.325, 1.642, 6.307], [2.987, 9.078, 15.38], [7.65, 1.052, 6.317], [5.211, 2.897, 15.636], [9.894, 7.629, 8.822], [9.33, 0.946, 12.597], [5.708, 5.776, 7.275], [1.197, 8.036, 6.546], [5.542, 6.689, 13.288], [0.794, 8.129, 8.144], [0.125, 5.529, 6.992], [5.648, 7.68, 10.803], [8.999, 10.402, 8.571], [2.305, 1.253, 7.91], [2.218, 2.539, 14.3], [0.942, 1.291, 5.564], [7.701, 0.554, 7.869], [5.988, 5.991, 8.862], [3.509, 1.893, 8.817], [4.961, 6.395, 15.805], [6.186, 9.304, 12.786], [4.306, 6.226, 14.312], [0.524, 9.231, 5.694], [6.282, 7.786, 12.305], [5.793, 3.109, 18.964], [6.47, 3.329, 10.376], [8.339, 3.732, 8.64], [2.214, 8.504, 14.03], [3.242, 3.494, 8.826], [4.696, 9.592, 7.383], [5.389, 7.23, 6.613], [7.774, 2.646, 6.264], [4.857, 0.524, 6.682], [4.173, 8.086, 7.291], [7.93, 7.403, 12.202], [3.883, 7.493, 8.784], [3.593, 0.827, 5.698], [7.927, 3.892, 10.188], [3.748, 4.716, 14.205], [9.092, 6.463, 11.475], [1.544, 5.079, 7.652], [6.196, 0.616, 5.783], [0.584, 1.674, 20.103], [7.772, 2.162, 15.198], [9.973, 7.432, 10.422], [0.556, 6.672, 5.925], [9.164, 0.469, 10.063], [2.973, 7.063, 13.868], [10.387, 0.167, 6.051], [2.803, 8.039, 6.43], [2.924, 4.26, 7.422], [9.799, 1.584, 11.201], [10.269, 0.291, 7.661], [5.14, 3.17, 20.57], [8.482, 1.42, 21.271], [6.124, 4.894, 22.306], [2.127, 3.671, 17.455], [1.85, 6.64, 23.282], [5.143, 6.589, 20.623], [9.298, 10.462, 15.438], [1.596, 6.62, 19.483], [9.796, 8.553, 15.845], [3.2, 3.3, 15.758], [5.435, 4.501, 18.26], [8.559, 8.522, 21.363], [9.535, 1.391, 23.06], [7.35, 3.043, 19.531], [9.865, 10.234, 19.173], [6.123, 1.393, 22.313], [8.321, 3.141, 23.407], [3.179, 8.392, 23.244], [7.012, 6.646, 21.687], [2.733, 6.645, 17.621], [3.181, 5.041, 19.596], [1.85, 10.137, 23.286], [4.115, 8.384, 21.376], [7.013, 3.142, 21.688], [1.598, 3.32, 19.297], [8.319, 6.636, 23.403], [5.976, 7.573, 17.788], [7.865, 6.672, 19.878], [5.349, 1.707, 18.341], [0.662, 4.917, 20.082], [9.536, 4.892, 23.047], [0.629, 8.34, 14.337], [4.554, 6.325, 18.484], [3.175, 1.389, 23.233], [0.098, 3.133, 22.344], [6.085, 2.493, 13.214], [7.013, 10.143, 21.691], [8.53, 4.675, 21.273], [2.661, 6.64, 21.466], [8.318, 10.137, 23.413], [0.097, 6.639, 22.347], [0.097, 10.137, 22.356], [6.122, 8.393, 22.314], [0.81, 4.886, 24.12], [4.032, 4.905, 21.434], [4.081, 1.381, 21.407], [6.58, 9.552, 17.824], [9.082, 5.034, 19.169], [2.729, 8.677, 17.263], [2.577, 9.511, 12.849], [9.535, 8.392, 23.056], [9.192, 8.295, 19.358], [3.177, 4.893, 23.232], [0.777, 8.504, 17.152], [3.391, 8.045, 19.444], [2.619, 10.157, 21.422], [7.28, 9.879, 19.678], [8.045, 5.21, 17.505], [7.058, 6.167, 16.159], [5.006, 10.153, 20.918], [0.809, 1.392, 24.129], [9.079, 1.584, 19.255], [8.418, 8.61, 17.521], [7.041, 4.607, 14.818], [10.179, 6.628, 18.622], [1.849, 3.138, 23.28], [0.808, 8.386, 24.128], [8.087, 1.003, 17.589], [1.253, 10.319, 19.86], [0.715, 8.344, 20.159], [9.963, 3.246, 18.584], [2.719, 3.176, 21.443], [4.531, 9.918, 17.793], [8.62, 9.473, 13.091], [1.889, 9.941, 10.541], [6.275, 0.959, 11.014], [8.416, 7.216, 15.247], [4.511, 0.399, 14.308], [3.375, 1.456, 16.601], [2.222, 10.412, 18.176], [0.368, 1.589, 14.004], [0.86, 1.753, 10.989], [8.964, 4.796, 13.835], [3.195, 1.597, 19.493], [5.276, 4.322, 12.016], [1.975, 4.182, 12.046]]}, "run_times": ["melt and quench of 2 cells with the learned potential PET-MAD, 64 runs (158 atoms): 1,926 to 5,491 s each on 4 vCPUs (AMD EPYC, Intel Xeon).", "r²SCAN relaxation, 122 runs (158 atoms): 113 to 1,238 s each on 16 vCPUs (AMD EPYC, Intel Xeon).", "HSE06 single point, 3 runs (158 atoms): 436 to 869 s each on 16 vCPUs (AMD EPYC, Intel Xeon)."]}